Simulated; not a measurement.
{"formula": "Eu3RuO7", "space_group": "Cmcm", "property": "magnetic ordering temperature, exchange couplings and magnons", "method": {"name": "r²SCAN+U (U = 5.4 eV on Eu) linear response, with a classical Monte Carlo", "program": "The DFT code and UppASD 6.0.2", "known_error": "Our tests had too few crystals with such spins to give its error."}, "notes": ["These values belong to the calculated collinear order, which may well not be the real one, and another order would have others.", "The spins are turned slightly, with all the electrons free to relax, and the energy is mapped on E = −Σ J e·e over pairs of unit vectors, so a positive J favours parallel spins.", "The response is on a k-mesh of 32 points, with 452 empty bands and a smearing of 0.05 eV.", "The Curie–Weiss temperature is much rougher than an ordering temperature, and can have the wrong sign where couplings compete.", "With a U the couplings and magnons may still be too strong. Classical spins order too low, which can hide that in the temperature.", "An element's sites are numbered as they come in the structure.", "The remaining notes are on the crystal's structure and ground state.", "r²SCAN puts Eu's filled 4f levels too high, which narrows the gap of a compound of divalent Eu or closes it, and its volume can be 5% too small. It also binds trivalent Eu too weakly, by about 0.6 eV for each Eu atom beyond its usual error, in our test against measurement.", "Beside the open 4f shell of trivalent Ce, Eu or Yb, the gap in r²SCAN usually opens at the 4f levels, and was 4 to 8 times too narrow in our tests on five oxides.", "r²SCAN can choose the wrong magnetic order, or give one to a crystal that really has none."], "caution": "Some of these results are doubtful; see the notes after them.", "structure": {"cell": {"a": 10.734, "b": 7.251, "c": 7.468}, "sites": [["Eu", "4a", 0, 0, 0], ["Eu", "8g", 0.2261, 0.3017, 0.25], ["Ru", "4b", 0, 0.5, 0], ["O", "4c", 0, 0.4172, 0.25], ["O", "8g", 0.1309, 0.0279, 0.25], ["O", "16h", 0.1263, 0.3118, 0.539]], "relaxed_in": "r²SCAN", "starting_structure": "a measured one from the Crystallography Open Database"}, "values": {"neel_temperature_K": null}, "ground_state": {"method": "r²SCAN", "program": "dft", "energy_above_hull_meV_per_atom": 0, "magnetic_order": "antiferromagnetic"}, "notes_on_the_results": {"notes": ["None of the figures below is given as a value, since its Eu has the moment of the trivalent ion, whose real orbital moment cancels its spin, so that the real crystal may lack the model's spins on Eu.", "In this calculation it is an insulator. Its spins are Eu1 6.01, Eu2 6.01 and Ru 2.57 μB, as the DFT code shares out the whole cell's spin among its atoms, which gives them much of what they induce around them. The moments on O1 (0.13 μB) and O3 (0.15 μB) count as induced, and not as spins.", "The chief couplings in meV, each with the first atom's number of such neighbours and how their spins lie: Eu2–Ru +2.95 (2 at 3.38 Å, parallel), −1.66 (2 at 4.11 Å, opposed); Eu1–Ru +0.66 (2 at 3.63 Å, opposed); Eu2–Eu2 +0.39 (2 at 3.66 Å, opposed); Eu1–Eu1 +0.22 (2 at 3.73 Å, parallel); Ru–Ru −2.93 (2 at 3.73 Å, parallel); Eu1–Eu2 +0.17 (4 at 3.77 Å, opposed), +0.12 (4 at 3.77 Å, parallel). They are chosen by strength, number and nearness, and the strongest left out is Ru–Ru −1.18 (2 at 7.25 Å, parallel).", "All of one atom's couplings add up to: Eu1 −0.70, Eu2 +8.68, Ru +12.8 meV. In such a sum each counts as positive where it favours this order. The model fades them out between 7 and 14 Å, and each sum is of the faded ones, though the chief couplings are given whole. In the model, parallel spins lie 2.8 meV per spin above this order, with the structure held.", "Cooled in UppASD, the model ends in another collinear order, 0.56 meV per spin below this order. That gain is 13.2% of the cooled state's energy. In that state the Eu1–Ru pairs at 3.63 Å that are opposed in this order have a mean cosine of +1.00, and the Eu1–Eu2 pairs at 3.77 Å that are opposed in this order have a mean cosine of +1.00.", "In a classical Monte Carlo (UppASD) the cooled state orders at 24 K, against 41 K in mean field. That state isn't the collinear order that was calculated. Couplings from small turns may not hold so far from the calculated order, so they suggest only that turning some spins would lower it. The Curie–Weiss temperature is +10.0 K for these classical spins.", "In our tests this response put near neighbours' couplings up to about 4 meV too far in favour of the order that it started from. With couplings as weak as these, that can decide whether the order is stable, and raise its temperature and its magnons' energies and speeds.", "With the same couplings, quantum spins that all had one S would have mean-field and Curie–Weiss temperatures (S + 1)/S times as large as these classical ones. But the model's moments differ in size, and if the real spins do too, no such factor holds.", "The remaining notes are on the crystal's structure and ground state.", "Its Eu has a moment of about 6 μB, which marks it as trivalent, or nearly so. The real trivalent ion has no moment in its ground state, since its orbital moment, which is left out here, cancels its spin. r²SCAN also puts its one empty majority-spin 4f level at or just above the Fermi level, which closes any real gap or makes it far too narrow.", "The ground state leaves out spin–orbit coupling, which is strong on Ru, and can change or remove the moments, and with them the order and any gap."]}, "run_times": {"this_property": ["r²SCAN+U single point (44 atoms, 24 k-points, spin-polarised, light settings): 19 s on 16 vCPUs (AMD EPYC).", "r²SCAN+U single point with exchange couplings (44 atoms, 32 k-points, spin-polarised): 23 min on 32 vCPUs (AMD EPYC).", "UppASD, classical Heisenberg Monte Carlo temperature scan with the model's ground state (16 spins and 2,584 couplings per cell, supercells of some thousands of spins): 56 s on 16 vCPUs (AMD EPYC).", "Together these used 13 vCPU-hours."]}}